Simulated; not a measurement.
{"formula": "Ga4SbAs3", "space_group": "P-43m", "property": "point defect", "of": {"defect": "As vacancy"}, "method": {"name": "DD-RSH-CAM supercell at one k-point, with the atoms relaxed from where r²SCAN+rVV10 left them after a search in PBEsol, and corrected for its size, with r²SCAN+rVV10's changes of energy in a larger supercell of 96 atoms", "program": "VASP 6.6.1, with our DFT code for the band gap and the permittivities, and pydefect 0.10.1 for the correction", "known_error": "Seven anion vacancies' levels were 0.2 eV from measured ones on average; those tests had no larger supercell and no relaxation in the hybrid."}, "notes": ["Those differ slightly, which adds to the error of any difference between the runs, and can by itself fail a check.", "Charges from +3 to −3 were calculated, in a supercell of 48 atoms whose images lie 10.0 Å apart. There, at one mean-value k-point, away from Γ, VASP relaxed 19 defect structures with PBEsol, and then, with r²SCAN+rVV10, the best at each charge that the defect held. A relaxation stops, often at its first step in the second functional, once it is predicted to gain under 4 meV more in the first or 8 meV in the second, and that gain is counted. One that runs out of steps may have up to 50 meV left. The size correction (after Kumagai and Oba) uses a static permittivity of 13.4, from our DFT code's perturbation theory with r²SCAN. That functional gives this crystal a direct gap of only 0.49 eV, so the permittivity is a rough one, from a coarse k-mesh that avoids the points of high symmetry.", "The remaining notes are on the crystal's structure and ground state.", "With spin–orbit coupling a gap in r²SCAN+rVV10 is usually too narrow, so it needn't be nearer the real one than the gap without."], "caution": "The crystal's structure or ground state is in some doubt; see the notes after the results.", "values": {"host_band_gap_eV": 0.91, "stable_charges": [1, -1], "further_charges_may_be_stable": true, "transition_levels": [{"charges": "+1/-1", "above_valence_band_eV": 0.37, "below_conduction_band_eV": 0.53}]}, "structure": {"cell": {"a": 5.764}, "sites": [["Ga", "4e", 0.2584, 0.2584, 0.2584], ["Sb", "1a", 0, 0, 0], ["As", "3c", 0, 0.5, 0.5]], "relaxed_in": "r²SCAN+rVV10", "starting_structure": "an ordered model of a disordered alloy, made by putting other elements into a structure from the Materials Project or the Crystallography Open Database and relaxing it with the learned potential PET-OMat"}, "ground_state": {"method": "r²SCAN+rVV10", "program": "our DFT code", "energy_above_hull_meV_per_atom": 29, "magnetic_order": "none"}, "notes_on_the_results": {"notes": ["VASP then relaxed the perfect cell and seven of the defect's structures in DD-RSH-CAM, on the same lattice but without dispersion forces. The perfect cell's atoms moved by up to 0.01 Å, which gained 0.00 eV, and the defect's structures were given the same moves beforehand. The valence-band top is the perfect cell's highest level, moved by r²SCAN's step from its k-point to the true top. The gap of 0.91 eV is DD-RSH-CAM's by our DFT code on r²SCAN's structure, plus the 0.02 eV by which relaxing widened it at the cell's k-point. These values leave out spin–orbit coupling, which narrows the ground state's gap by 0.14 eV. DD-RSH-CAM's share of exact exchange falls from 100% at short range to 8% at long range, which is the inverse of the crystal's electronic permittivity, and is half way between at 0.4 Å.", "With r²SCAN+rVV10, VASP also relaxed the states that are stable or nearly so in a larger supercell, of 96 atoms whose images lie 14.1 Å apart, and corrected them likewise. That changed their energies by −0.07 eV at +1, −0.29 eV at 0 and −0.02 eV at −1. DD-RSH-CAM wasn't run in that cell, and its energies at those charges are given the same changes.", "As the Fermi level rises through the gap, the defect's charge goes from +1 to −1. (+1/−1) lies 0.37 eV above the valence-band top and 0.53 eV below the conduction-band bottom. It takes more than one electron at once, but there the charge 0 lies 0.07 eV higher, so near that a negative U isn't shown.", "Counting from the valence-band top, the study from r²SCAN+rVV10's energies, in HSE06's gap of 0.8 eV, has (+1/−1) at 0.18 eV. That puts (+1/−1) 0.65 eV below HSE06's conduction-band bottom.", "At a charge of +1, its 4 nearest Ga (at first 2.47 Å away) move by up to 0.6 Å outwards and 0.4 Å inwards. At a charge of −1, its 4 nearest Ga (at first 2.47 Å away) move about 0.35 Å inwards.", "At a charge of +3 it can rearrange, but the best such structure that was found misses being stable by 0.42 eV where it comes nearest: its 4 nearest Ga (at first 2.47 Å away) move about 0.55 Å outwards.", "The defect's own relaxation in DD-RSH-CAM gained 0.01 eV at +3, 0.01 eV at +2, 0.01 eV at +1, 0.05 eV at 0, 0.01 eV at −1, 0.01 eV at −2 and 0.01 eV at −3.", "The following capture's numbers are only for information, and aren't settled, since one of its two states isn't counted as stable. At a charge of +1 the defect can capture an electron from the conduction-band bottom, which frees 0.46 eV. The atoms then move, by 12.6 amu^½ Å in mass-weighted distance, and give 0.37 eV to phonons, so the emission peaks at 0.09 eV. By the forces that set off that motion, the phonons' mean energy is 11 meV, and so the Huang–Rhys factor is 33. That makes the band 0.15 eV wide at half its height in the cold, and 0.33 eV at 300 K. The two states' parabolas cross 0.01 eV up, which is the classical barrier to capture without light. Any error in DD-RSH-CAM's gap passes into these energies. This capture is at the level (+1/0), 0.45 eV above the valence-band top and 0.46 eV below the conduction-band bottom. That isn't among the levels above, since the state at a charge of 0 misses being stable by 0.07 eV where it comes nearest. In that state, with one unpaired electron, its 4 nearest Ga (at first 2.47 Å away) move about 0.3 Å inwards.", "The remaining notes are on the crystal's structure and ground state.", "In r²SCAN+rVV10, a gap as narrow as this crystal's is often half the real one, or less."]}, "run_times": {"this_property": ["Our DFT code, r²SCAN DFPT permittivity and Born charges with their ground state (8 atoms, 256 k-points, further k-points of its own for the field's response): 22 s on 16 vCPUs (AMD EPYC).", "Our DFT code, RPA@r²SCAN dielectric matrix at one q-point with its ground state (8 atoms, 4 k-points, 799 empty bands, 150 eV screening cutoff): 10 s on 16 vCPUs (AMD EPYC).", "Our DFT code, DD-RSH-CAM single point (8 atoms, 5×5×5 k-mesh): 27 s on 16 vCPUs (AMD EPYC).", "Our DFT code, DD-RSH-CAM's screened stand-in single point with band energies (8 atoms, 5×5×5 k-mesh, bands at 1 k-point): 43 s on 16 vCPUs (AMD EPYC).", "Our DFT code, r²SCAN single point, 2 runs (8 atoms): 6 s (54 k-points) and 8 s (256 k-points) on 4 vCPUs (AMD EPYC).", "Our DFT code, r²SCAN single point with band energies, 3 runs (8 atoms): from 4 s (5×5×5 k-mesh, bands at 4 k-points) to 14 s (128 k-points, bands at 48 k-points) on 4 vCPUs (AMD EPYC), summing to 25 s.", "Our DFT code, HSE06 single point with band energies (8 atoms, 5×5×5 k-mesh, bands at 1 k-point): 26 s on 16 vCPUs (AMD EPYC).", "Our DFT code, r²SCAN DFPT permittivity and Born charges with their ground state (8 atoms, 54 k-points): 3.7 min on 4 vCPUs (Intel Xeon Platinum 8259CL).", "Our DFT code, r²SCAN DFPT Γ-point phonons with their ground state (8 atoms, 54 k-points): 6.3 min on 4 vCPUs (AMD EPYC 9R45).", "pydefect, finite-size charge corrections, 31 runs: 2 to 3 s each on 4 vCPUs, summing to 64 s.", "Its runs, timed or not, include those on the perfect crystal, and the semilocal search for the defect's structures."]}}